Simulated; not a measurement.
{"formula": "Li15Ge4", "space_group": "I-43d", "property": "phonon-limited electrical resistivity", "method": {"name": "Harmonic phonons and their coupling to the electrons by linear response in r²SCAN, without spin–orbit coupling, and then the Boltzmann equation, whose result our own script scales to the converged plasma energy", "program": "dft", "known_error": "In our tests it gave 0.35 to 1.6 times the measured resistivities of 37 compounds, and typically 0.85 times."}, "notes": ["The mesh of phonons stands for a supercell 18 Å wide. The electrons' smearing of 0.4 eV, with which the phonons were calculated, can hide a weak charge-density wave. For the sums over the Fermi surface, the phonons and their coupling were interpolated onto a much denser mesh.", "The wire is a square one along an edge of the cubic cell, whose walls scatter every electron diffusely. Wires in other directions may differ: in our two tests on cubic metals, they gave up to 7% more in NiAl, and about twice as much in ReO₃.", "In our tests on 20 superconductors, λ in r²SCAN was typically 1.5 times the value inferred from experiment."], "caution": "Some of these results are doubtful; see the notes after them.", "values": {"resistivity_300K_microohm_cm": 150, "resistivity_rise_300K_percent_per_K": 0.41, "resistivity_77K_microohm_cm": 15, "resistivity_of_8nm_wire_along_best_of_three_axes_300K_microohm_cm": 200, "current_weighted_mean_free_path_300K_nm": 3.7, "drude_lifetime_300K_fs": 11, "electronic_thermal_conductivity_by_wiedemann_franz_300K_W_per_m_K": 4.9, "plasma_energy_eV": 1.7, "root_mean_square_fermi_speed_1e6_m_per_s": 0.21, "states_of_both_spins_at_fermi_level_per_eV_per_atom": 0.4, "electron_phonon_coupling_lambda": 0.45, "transport_electron_phonon_coupling": 0.45, "phonon_energy_below_which_half_of_the_transport_coupling_lies_meV": 29, "phonon_energy_below_which_half_of_the_resistivity_at_77K_lies_meV": 14}, "structure": {"cell": {"a": 10.676}, "sites": [["Li", "12a", 0.375, 0, 0.25], ["Li", "48e", 0.0372, 0.376, 0.1526], ["Ge", "16c", 0.2082, 0.2082, 0.2082]], "relaxed_in": "r²SCAN", "starting_structure": "a calculated one from the Materials Project"}, "ground_state": {"method": "r²SCAN", "program": "dft", "energy_above_hull_meV_per_atom": 0, "magnetic_order": "none"}, "notes_on_the_results": {"notes": ["The density of states is averaged over much less than 0.1 eV, and a mean over that range differs from it.", "In μΩ cm, the resistivity is 1207 times the transport coupling, λ_tr, over the square of the plasma energy in eV, times 0.88 for how fully 300 K excites the phonons, and times 0.92 for the rest: the current favours the states that scatter least, and the bands change within kT of the Fermi level. The rise with temperature and the value at 77 K are by Ziman's formula, which at 77 K lay 10 to 80% above the full Boltzmann equation in our tests.", "The mean free path isn't scaled to the converged plasma energy, and its convergence with the mesh for the Fermi surface wasn't checked. With an eighth of the points on the mesh for the Fermi surface, the resistivity comes out within 1%, and the wire's differs by 1%. The density of states on the mesh for the Fermi surface is 4% below the converged one, so λ is probably about as much too low. The figure that is given for the states at the Fermi level is the converged one, and not the mesh's. The phonons' own mesh wasn't refined.", "The Fermi level lies on a narrow peak, where the density of states is 39% above its mean over about 0.2 eV either way. The smeared phonons don't feel that peak, and scattering would wash it out, so λ may be too high."]}, "run_times": {"this_property": ["r²SCAN single point (38 atoms, 3×3×3 k-mesh): 18 s on 4 vCPUs (Intel Xeon).", "r²SCAN single point (38 atoms, 6×6×6 k-mesh): 19 s on 16 vCPUs (Intel Xeon).", "r²SCAN relaxation (38 atoms, 4×4×4 k-mesh, 2 steps): 21 s on 16 vCPUs (Intel Xeon).", "r²SCAN DFPT electron–phonon coupling with its ground state, Boltzmann resistivity and Eliashberg equations (38 atoms, 4×4×4 k-mesh, 2×2×2 q-mesh, 10×10×10 fine k- and q-mesh): 36 min on 60 vCPUs (Intel Xeon).", "Together these used 37 vCPU-hours."]}}